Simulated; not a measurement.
{"step": "Al(CH3)F* → Al(CH3)* + F*", "face": "IrAl(110)", "about": "Part of a network of reactions for the thermal atomic layer deposition of IrAl on itself. The slab was cut from the crystal at rev-vdW-DF2's lattice (a = 3.006 Å), and is 6.5 Å thick, with its lowest 50% of atoms held and Al and Ir outermost. In rev-vdW-DF2 it had the lowest surface energy, by only 1 to 3%, of 8 endings of 5 low-index faces that aren't polar, each in its smallest cell, at chemical potentials midway between those of the film's equilibria with its two neighbouring solids. In rev-vdW-DF2's tests of this slab with Cl, CO and an adatom, a finer k-mesh than the energies' moved an energy of adsorption by up to 0.04 eV (2.2%), a wider cell (where the site was the same) by 0.02 eV (1.0%), and more held layers by 0.08 eV (4.1%), where the percentages are of those energies' mean size.", "method": "Plane-wave PAW DFT in our DFT code. rev-vdW-DF2 made the structures and vibrations, from starts that learned potentials proposed, and r²SCAN+rVV10, optB88-vdW and RPBE are single points on those structures. optB88-vdW is close kin to rev-vdW-DF2, so their agreement shows little, and RPBE has no dispersion, so it binds large fragments too weakly. A star marks what is adsorbed. Each fragment is alone in its cell on a clean face, where a film that grows is crowded and rough. Energies are electronic, with no zero-point energy unless they say so. The slab is Al32Ir32, with its lowest 32 atoms held, in a cell of 1.02 nm² by 25 Å, with a dipole correction. Its k-mesh is 2×2 shifted for structures and 3×3 for energies, which are extrapolated from a Gaussian smearing of 0.2 eV. Each energy had a search for lower electronic states. rev-vdW-DF2's also tested for a magnet, and the other methods have spin only where it found one. Wavenumbers are with the slab held still, so by the reduced mass the stretch of a bond to one of its atoms is too low, by up to about half where that atom is much the lighter. Reactants and products are each at their lowest found, and apart, from runs that aren't among those timed here. Atoms count as bonded within 1.22 times the sum of their covalent radii plus 0.1 Å, and hollows of different stacking aren't told apart.", "search": "The learned potential PET-MAD began 18 scans and 40 guesses with the bonds half made, and refined the lowest, which it also tried at 24 other places. Another learned potential climbed from 32 copies of the lowest tops. DFT tried 4 of the lowest paths, and a lower one may exist. Moves between sites and conformers are taken to be faster than the step. One calculator jumped between all these structures, which is the likely cause of any warning on its trajectory's energy.", "known_errors": ["Against 15 barriers of small molecules on Ru, Rh, Ir and NiAl, derived from measurements (three are those of functionals that match molecular beams, one of them RPBE), the mean absolute error was 0.41 eV (46% of the mean size) in rev-vdW-DF2, 0.50 (55%) in r²SCAN+rVV10, 0.35 (39%) in optB88-vdW and 0.16 (18%) in RPBE. On average rev-vdW-DF2 put the 7 from the gas 0.56 eV (77%) too low, the 5 splittings on the surface 0.29 eV (31%) too low and the 3 recombinations 0.28 eV (22%) too high. In rev-vdW-DF2, 29 differences between them of over 0.2 eV (0.87 on average) were 58% off, and 86% had the right sign. So rev-vdW-DF2 missed our pass mark (0.2 eV and 25%, with differences under 50% off and 85% right in sign). RPBE met it. Trends between faces are barely tested. No measured case had a halogen, a precursor or a large ligand, or was on Mo or a silicide.", "In all 26 whole reactions that were checked against tabulated enthalpies (of metal halides, carbonyls and RuO₄), all four methods put the way from the gaseous precursor to the film too far uphill, by a mean 1.6 to 1.9 eV a molecule (47% to 57% of the mean size). Their spread doesn't show this error, and how it's shared among the steps is unknown.", "A random 162 steps were searched again on PET-MAD alone, about three times as hard and from another seed. In rev-vdW-DF2 its top was over 0.1 eV lower (about 14% of a typical barrier) in 24, and that much higher in 11. Only 10 of the lower ones were converged saddles that lead to the products, and those were at most 0.5 eV lower.", "As a test of the program alone, VASP made r²SCAN+rVV10 single points on the same structures for 1099 steps of smaller fragments without spin. Its barriers differed from our DFT code's by a mean 0.004 eV (0.6% of their mean size), and by at most 0.03."], "outcome": "The top is a saddle that was converged on DFT's forces, with a negative curvature along its mode. DFT relaxations from its two sides gave the structures before and after it. Those could stop at 0.05 eV/Å, so either may be a shelf and no true minimum.", "top_above_the_reactants_eV": {"rev-vdW-DF2": 0.89, "r²SCAN+rVV10": 1.02, "optB88-vdW": 0.86, "RPBE": 0.81, "range": "0.21 eV, 23% of their mean size (0.16 eV without RPBE)"}, "reaction_energy_eV": {"rev-vdW-DF2": 0.84, "r²SCAN+rVV10": 0.92, "optB88-vdW": 0.82, "RPBE": 0.71, "range": "0.21 eV, 26% of their mean size (0.10 eV without RPBE)", "signs": "agree"}, "rates": {"about": "By transition-state theory, at kT/h over the highest in free energy of the top and the two sides, with no tunnelling, diffusion or count of equivalent paths. Where two fragments meet, a constant is per site, and is to be multiplied by both coverages. The adsorbate's atoms vibrate harmonically on a rigid slab, with imaginary modes and those under 50 cm⁻¹ raised to that, which understates the entropy of what is loosely bound.", "°C": [200, 300, 400], "forward": {"rev-vdW-DF2_zero_point_change_to_the_top_eV": -0.02, "rev-vdW-DF2_prefactor_over_the_top_at_300_°C_per_s": "1.4e+13", "log10_rate_constant_per_s": {"rev-vdW-DF2": [3.9, 5.5, 6.7], "r²SCAN+rVV10": [2.5, 4.4, 5.7], "optB88-vdW": [4.2, 5.8, 6.9], "RPBE": [4.7, 6.2, 7.3], "range": [2.2, 1.8, 1.6], "range_without_RPBE": [1.7, 1.4, 1.2]}}, "backward": {"rev-vdW-DF2_zero_point_change_to_the_top_eV": -0.01, "rev-vdW-DF2_prefactor_over_the_top_at_300_°C_per_s": "1.5e+12", "log10_rate_constant_per_s": {"rev-vdW-DF2": [11.7, 11.8, 11.9], "r²SCAN+rVV10": [11.1, 11.3, 11.4], "optB88-vdW": [11.8, 11.9, 11.9], "RPBE": [11.2, 11.4, 11.5], "range": [0.7, 0.6, 0.5], "range_without_RPBE": [0.7, 0.6, 0.5]}}}, "in_rev-vdW-DF2": {"apart": {"Al(CH3)F*": "Al to 2 Al and 2 Ir; F to 1 Al", "Al(CH3)*": "Al to 2 Al and 2 Ir", "F*": "F to 1 Al"}, "along_the_path": {"before": {"eV_against_the_top_on_the_structures_mesh": -0.88, "parting_Al1–F6_Å": 1.83, "bonded": "Al to 2 Al and 2 Ir; F to 1 Al"}, "top": {"eV_against_the_top_on_the_structures_mesh": 0.0, "parting_Al1–F6_Å": 2.5, "bonded": "Al to 1 Al and 2 Ir; F to 1 Al"}, "after": {"eV_against_the_top_on_the_structures_mesh": -0.15, "parting_Al1–F6_Å": 3.66, "bonded": "Al to 2 Al and 2 Ir; F to 1 Al"}}, "at_the_top": {"bonds_to_the_slab_Å": {"Al1–Ir(s)": [2.39, 2.81], "Al1–Al(s)": [2.85], "F6–Al(s)": [1.76]}, "own_bonds_Å": {"Al1–C2": 1.94, "C2–H3": 1.1, "C2–H4": 1.1, "C2–H5": 1.1}, "bader_charge_e": 0.34, "bader_charges_e": {"Al1": 1.93, "C2": -0.74, "H3": 0.02, "H4": 0.02, "H5": 0.03, "F6": -0.91}, "work_function_eV": {"clean": 5.22, "with_it": 5.13}, "d_band_centre_of_the_bonded_atoms_when_clean_eV": -1.69, "largest_move_of_a_slab_atom_Å": 0.57, "wavenumbers_cm-1": "147i 53 74 83 106 140 160 263 467 628 659 668 1170 1389 1392 2939 3018 3029", "structure_Å": "Al1 0.00 0.00 1.88; C2 0.32 0.15 3.79; H3 1.39 0.22 4.01; H4 -0.18 1.05 4.19; H5 -0.10 -0.73 4.32; F6 -2.41 -0.59 2.22; Al(s) -1.29 1.50 -0.16; Ir(s) 1.33 1.42 -0.14; Ir(s) -0.35 -1.03 -0.25; Al(s) -2.89 -0.95 0.57"}}, "run_times": ["a search for a fragment's poses with the learned potential PET-MAD (70 atoms): 284 s on 16 vCPUs (AMD EPYC).", "a search for a step's saddles with the learned potential PET-MAD (70 atoms): 1,276 s on 16 vCPUs (Intel Xeon).", "rev-vdW-DF2 search for a saddle and its ends in our DFT code, with the learned potential PET-MAD choosing the steps, 2 runs (70 atoms): 432 to 921 s each on 16 vCPUs (AMD EPYC, Intel Xeon).", "rev-vdW-DF2 relaxation of a slab in our DFT code (64 atoms): 18 s on 16 vCPUs (AMD EPYC).", "rev-vdW-DF2 single point on a slab in our DFT code, with a search for lower electronic states, 3 runs (64 to 70 atoms): 13 to 172 s each on 16 vCPUs (AMD EPYC).", "r²SCAN+rVV10 single point on a slab in our DFT code, with a search for lower electronic states, 2 runs (64 to 70 atoms): 79 to 231 s each on 16 vCPUs (AMD EPYC, Intel Xeon).", "optB88-vdW single point on a slab in our DFT code, with a search for lower electronic states, 2 runs (64 to 70 atoms): 30 to 38 s each on 16 vCPUs (AMD EPYC).", "RPBE single point on a slab in our DFT code, with a search for lower electronic states, 2 runs (64 to 70 atoms): 19 to 37 s each on 16 vCPUs (AMD EPYC, Intel Xeon).", "searches for saddles and their ends with a learned potential, and not DFT (70 atoms): 7 s on one shared H100.", "rev-vdW-DF2 force constants of an adsorbate by finite differences in our DFT code (70 atoms): 812 s on 16 vCPUs (Intel Xeon)."]}